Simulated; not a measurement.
{"formula": "MoAs2", "space_group": "C2/m", "property": "Bader charges", "method": {"name": "r²SCAN, with Bader's analysis of the density", "program": "our DFT code", "known_error": "In our tests on over 100 crystals, our DFT code's and VASP's mean charges of an element differed by 0.01 e in the median, and by about 0.3 e at most, in perchlorates, where our DFT code's match a calculation with all the electrons."}, "notes": ["Sites are numbered by element in the order of the structure's list, and are given only where an element's atoms differ by 0.05 e or more.", "A Bader charge is not an oxidation state: in a salt it's usually smaller, and in an alloy it also counts how the atoms share the space.", "Our own script averages the atoms' charges, and gives any maximum of the density on a bond between two like atoms of a non-metal or metalloid to those atoms.", "Electrons between the atoms, as in an electride, count as an atom's unless the density has a maximum there."], "caution": "The crystal's structure or ground state is in some doubt; see the notes after the results.", "structure": {"cell": {"a": 9.065, "b": 3.328, "c": 7.74, "beta": 119.33}, "sites": [["Mo", "4i", 0.1543, 0, 0.2022], ["As", "4i", 0.1457, 0, 0.5316], ["As", "4i", 0.4031, 0, 0.1049]], "relaxed_in": "r²SCAN", "starting_structure": "a measured one from the Crystallography Open Database"}, "values": {"mean_charges_e": {"Mo": 0.76, "As": -0.38}, "charges_of_unlike_sites_e": {"As1": -0.28, "As2": -0.47}, "mean_basin_volumes_Å3": {"Mo": 14.2, "As": 18.3}}, "ground_state": {"method": "r²SCAN", "program": "our DFT code", "energy_above_hull_meV_per_atom": 0, "magnetic_order": "none"}, "notes_on_the_results": {"notes": ["The remaining notes are on the crystal's structure and ground state.", "The crystal's relaxation began in space group C2 with 6 atoms in the primitive cell, and ended within 0.03 Å of the higher symmetry of space group C2/m.", "Learned potentials relaxed some other structures of this formula and put them higher, and DFT didn't calculate them, so one may still be lower."]}, "run_times": {"this_property": ["Our DFT code, r²SCAN single point with Bader charges (6 atoms, 900 k-points): 25 s on 4 vCPUs (AMD EPYC)."]}}